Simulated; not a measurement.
{"formula": "CrSi2", "space_group": "P6_222", "property": "relaxed structure and ground state", "method": {"name": "r²SCAN", "program": "VASP 6.6.1", "in_general": "The crystal is relaxed with density functional theory in VASP, a plane-wave PAW code, using r²SCAN, a meta-GGA functional, with spin. DFT starts from a learned potential's guess (PET-MAD or PET-OMat) where that lies near the starting structure, and from the starting structure too where the guess goes far. A few collinear magnetic orders are tried wherever a moment survives, and the relaxation keeps the starting symmetry unless such an order lowers it. All this is at 0 K, for perfectly ordered crystals, without zero-point energy, spin–orbit coupling, a Hubbard U or long-range dispersion forces. VASP gives the energies, forces and stresses, and our own optimiser moves the atoms and the cell, with the stress corrected for the finite cutoff.", "caveats": ["r²SCAN puts the magnetic metals Cr, Fe and Co too low in energy beside many of their compounds, so one that has been made can seem unstable, most of all where that element is among its competing phases. In our tests, the formation energies of CoSb, Co₂P, Zr₂Co, HfCo₂, FeGe, FeSi and Cr₃Si lay about 0.1 to 0.2 eV per atom above measured ones, but those of Pt's alloys with Cr or Fe (CrPt₃, FePt, FePt₃ and Fe₃Pt) lay about as far below."]}, "notes": ["r²SCAN puts the magnetic metals Cr, Fe and Co too low in energy beside many of their compounds, so one that has been made can seem unstable, most of all where that element is among its competing phases. In our tests, the formation energies of CoSb, Co₂P, Zr₂Co, HfCo₂, FeGe, FeSi and Cr₃Si lay about 0.1 to 0.2 eV per atom above measured ones, but those of Pt's alloys with Cr or Fe (CrPt₃, FePt, FePt₃ and Fe₃Pt) lay about as far below."], "structure": {"cell": {"a": 4.365, "c": 6.314}, "sites": [["Cr", "3c", 0.5, 0, 0], ["Si", "6i", 0.1661, 0.3322, 0]], "relaxed_in": "r²SCAN", "starting_structure": "a measured one from the Crystallography Open Database", "before_relaxation": {"space_group": "P6_222", "cell": {"a": 4.422, "c": 6.351}, "sites": [["Cr", "3c", 0.5, 0, 0], ["Si", "6i", 0.1667, 0.3334, 0]]}}, "values": {"volume_Å3_per_atom": 11.58, "density_g_per_cm3": 5.17, "formation_energy_eV_per_atom": -0.239, "cohesive_energy_eV_per_atom": 4.51, "band_gap_eV": 0.57, "least_direct_gap_eV": 0.79, "magnetic_order": "none"}, "measured": ["Measured at an unlisted temperature: a = 4.422 Å and c = 6.351 Å (Arkiv foer Kemi, Mineralogi och Geologi, A 11, 1, 1934; COD 1010033). Cells that old were often given in kX units, and so may be 0.2% too short. The relaxed volume is 3.1% smaller. In the measured cell, the relaxed fractional coordinates put every atom within 0.01 Å of its measured place."], "notes_on_the_results": {"notes": ["Relaxed CrSi₂: space group P6_222, 9 atoms in the primitive cell, 11.58 Å³ per atom, 5.17 g/cm³", "Neighbours: Cr has 10 Si (4 at 2.45 and 6 at 2.52 Å) and 4 Cr at 3.03 Å. Si has 5 Si (2 at 2.45, 1 at 2.51 and 2 at 2.52 Å) and 5 Cr (2 at 2.45 and 3 at 2.52 Å).", "Formation energy: −0.239 eV per atom, from antiferromagnetic bcc Cr (space group Im-3m) and Si (space group Fd-3m).", "Cohesive energy: 4.51 eV per atom, from free atoms. The elements' own are Cr 3.47, Si 4.67.", "Magnetism: no moments survive from a start with parallel spins.", "Band gap (r²SCAN): 0.57 eV, indirect, from L to M. The least direct gap is 0.79 eV, at L."]}, "run_times": {"this_calculation": ["VASP, r²SCAN single point, 3 runs (9 atoms): from 50 s (245 k-points) to 65 s (288 k-points) on 4 vCPUs, summing to 2.8 min.", "The learned potential PET-OMat, finite-difference Hessian to precondition DFT's relaxation (9 atoms): 10 s on 4 vCPUs (AMD EPYC).", "VASP, r²SCAN relaxation (9 atoms, 108 k-points, 2 steps): 1.7 min on 4 vCPUs (AMD EPYC).", "VASP, r²SCAN single point with band energies (9 atoms, 245 k-points, bands at 140 k-points): 3.0 min on 4 vCPUs (Intel Xeon).", "Together these used 31 vCPU-minutes."]}}